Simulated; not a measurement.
{"formula": "Mg14CrVO16", "space_group": "Pmmm", "property": "lattice thermal conductivity", "of": {"temperature_K": 300}, "method": {"name": "harmonic phonons by finite displacements in r²SCAN+U", "program": "Our DFT code for the forces and phonopy 4.13 for the interpolation, with our own scripts for the force constants and sums", "known_error": "In our tests of r²SCAN, 11 of 136 crystals with a measured structure had an imaginary mode, and in 7 crystals whose lowest mode was at 20i to 73i cm⁻¹, VASP's lay within 9 cm⁻¹ of it."}, "notes": ["Wavevectors q are in the reciprocal axes of the conventional cell.", "The remaining notes are on the crystal's structure and ground state.", "In our tests on oxides, the gap in r²SCAN with a U missed measured ones by 0.5 eV on average, and was about as often too wide as too narrow.", "r²SCAN+U can choose the wrong magnetic order, or give one to a crystal that really has none."], "caution": "Some of these results are doubtful; see the notes after them.", "structure": {"cell": {"a": 4.22, "b": 8.384, "c": 8.556}, "sites": [["Mg", "1a", 0, 0, 0], ["Mg", "1c", 0, 0, 0.5], ["Mg", "2o", 0.5, 0.2502, 0], ["Mg", "2p", 0.5, 0.2493, 0.5], ["Mg", "2s", 0.5, 0, 0.2501], ["Mg", "2t", 0.5, 0.5, 0.252], ["Mg", "4u", 0, 0.2507, 0.2517], ["Cr", "1e", 0, 0.5, 0], ["V", "1g", 0, 0.5, 0.5], ["O", "1b", 0.5, 0, 0], ["O", "1d", 0.5, 0, 0.5], ["O", "1f", 0.5, 0.5, 0], ["O", "1h", 0.5, 0.5, 0.5], ["O", "2m", 0, 0.2508, 0], ["O", "2n", 0, 0.2432, 0.5], ["O", "2q", 0, 0, 0.248], ["O", "2r", 0, 0.5, 0.2574], ["O", "4v", 0.5, 0.2503, 0.2496]], "relaxed_in": "r²SCAN+U (U = 1 eV on Cr and 1 eV on V)", "starting_structure": "a calculated one from the Materials Project"}, "values": {"conductivity_W_per_m_K": null}, "ground_state": {"method": "r²SCAN+U", "program": "our DFT code", "energy_above_hull_meV_per_atom": 46, "magnetic_order": "antiferromagnetic"}, "notes_on_the_results": {"notes": ["No conductivity was calculated, since the Boltzmann equation needs every phonon to be real.", "There are imaginary modes at 4 of the 8 wavevectors that were calculated. The lowest calculated mode is 482i cm⁻¹ at q = (1/2, 0, 1/2). It has 96% of its kinetic energy on O. O moves furthest. So the crystal, as calculated, would distort at 0 K.", "In a magnet with a gap, an imaginary mode of over half the spectrum's highest frequency may mean that the electrons' calculated state is itself unstable, or nearly so, to another order of charges or orbitals. Its size may then be far off, and it needn't show that the real crystal distorts.", "The remaining notes are on the crystal's structure and ground state.", "The lowest calculated mixture of competing phases rests on the fitted energy of Cr, with which that metal's compounds are usually off by 0.1 eV for each of its atoms, and seldom by over 0.3. Alloys and other metal-rich compounds of Cr are left out in r²SCAN+U, and one of them might lower the mixture."]}, "run_times": {"this_property": ["Our DFT code, r²SCAN+U single point, 146 runs (spin-polarised): from 65 s (64 atoms, 48 k-points) to 8.0 min (128 atoms, 24 k-points) on 16 vCPUs (Intel Xeon), summing to 7.8 h.", "Our DFT code, PBEsol+U single point, 3 runs (64 atoms, spin-polarised): from 15 s (3×3×3 k-mesh) to 37 s (72 k-points) on 16 vCPUs (Intel Xeon), summing to 82 s.", "Our DFT code, PBEsol+U search for the lowest filling of the orbitals (64 atoms, 6 k-points, spin-polarised, light settings): 2.5 min on 16 vCPUs (Intel Xeon).", "Our DFT code, PBEsol+U relaxation (64 atoms, 3×3×3 k-mesh, spin-polarised, 6 steps): 43 s on 16 vCPUs (Intel Xeon).", "Our DFT code, PBEsol+U single point with band energies, 2 runs (64 atoms, 72 k-points, spin-polarised): 64 s (bands at 32 k-points) and 82 s (bands at 47 k-points) on 16 vCPUs (Intel Xeon).", "Our DFT code, PBEsol+U DFPT permittivity and Born charges with their ground state (64 atoms, 36 k-points, further k-points of its own for the field's response, spin-polarised): 3.1 min on 16 vCPUs (Intel Xeon).", "phonopy, phonon spectrum and thermal properties from given force constants (32 atoms): 7 s on 4 vCPUs (AMD EPYC).", "phonopy, phonon density of states from given force constants (32 atoms): 3 s on 4 vCPUs (AMD EPYC).", "Together these used 127 vCPU-hours."]}}